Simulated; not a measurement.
{"formula": "SiC", "space_group": "P6_3mc", "property": "point defect", "of": {"defect": "Co on Si's site", "site": ["Si", "2b", "1/3", "2/3", 0.1668]}, "method": {"name": "HSE06 supercell at one k-point, with the atoms relaxed from where r²SCAN left them after a search in PBEsol, and corrected for its size, with r²SCAN's changes of energy in a larger supercell of 228 atoms", "program": "VASP 6.6.1, with our DFT code for the band gap and the permittivities, and pydefect 0.10.1 for the correction", "known_error": "Twelve levels of V to Ni in five semiconductors, none an oxide or halide, lay 0.2 eV too near the valence band on average and up to 0.75; those tests had no larger supercell and no relaxation in the hybrid."}, "notes": ["Where Co has a partly filled d or f shell, its levels are less sure, since its starting structures and spins are r²SCAN's, and a hybrid too can misplace such a shell.", "Only the nearest neighbours are listed, so longer bonds may be left out. An element's sites are numbered in the order in which the structure lists them.", "The remaining notes are on the crystal's structure and ground state.", "The gap in r²SCAN is typically 20 to 30% too narrow, by our tests."], "caution": "Some of these results are doubtful; see the notes after them.", "values": {"host_band_gap_eV": 2.92, "stable_charges": [1, 0, -1, -2], "transition_levels": [{"charges": "+1/0", "above_valence_band_eV": 0.97, "below_conduction_band_eV": 1.95}, {"charges": "0/-1", "above_valence_band_eV": 1.41, "below_conduction_band_eV": 1.51}, {"charges": "-1/-2", "above_valence_band_eV": 1.94, "below_conduction_band_eV": 0.97}], "capture_of_a_carrier": {"charge_before": 0, "captures": "electron", "zero_phonon_line_eV": 1.51, "relaxation_energy_eV": 0.39, "mean_phonon_energy_meV": 86, "huang_rhys_factor": 4.5, "classical_barrier_to_nonradiative_capture_eV": 0.81, "emission_peak_if_radiative_eV": 1.12, "emission_width_at_300_K_eV": 0.45}}, "structure": {"cell": {"a": 3.078, "c": 15.106}, "sites": [["Si", "2a", 0, 0, 0], ["Si", "2b", "1/3", "2/3", 0.1668], ["Si", "2b", "1/3", "2/3", 0.8333], ["C", "2a", 0, 0, 0.3746], ["C", "2b", "1/3", "2/3", 0.0418], ["C", "2b", "1/3", "2/3", 0.7083]], "relaxed_in": "r²SCAN", "starting_structure": "a measured one from the Crystallography Open Database"}, "ground_state": {"method": "r²SCAN", "program": "our DFT code", "energy_above_hull_meV_per_atom": 0, "magnetic_order": "none"}, "notes_on_the_results": {"notes": ["Charges from +1 to −3 were calculated, in a supercell of 108 atoms whose images lie 9.2 Å apart. There, at one mean-value k-point, away from Γ, VASP relaxed 72 defect structures with PBEsol, and then, with r²SCAN, the best at each charge that the defect held. A relaxation stops, often at its first step in the second functional, once it is predicted to gain under 4 meV more in the first or 8 meV in the second, and that gain is counted. One that runs out of steps may have up to 50 meV left. The size correction (after Kumagai and Oba) uses a static permittivity of 9.8 to 10.2 by axis. Each of three sites of Si had its own search through the charges. The numbers here are for the site Si2, on which the defect costs least in r²SCAN, to within 0.05 eV, at a charge of 0.", "VASP then relaxed the perfect cell and four of the defect's structures in HSE06, on the same lattice. The perfect cell's atoms hardly moved. The valence-band top is the perfect cell's highest level, moved by r²SCAN's step from its k-point to the true top, and the gap of 2.9 eV is HSE06's by our DFT code.", "With r²SCAN, VASP also relaxed the states that are stable or nearly so in a larger supercell, of 228 atoms whose images lie 13.4 Å apart, and corrected them likewise. That changed their energies by +0.12 eV at +1, +0.18 eV at 0, +0.22 eV at −1 and −0.01 eV at −2. HSE06 wasn't run in that cell, and its energies at those charges are given the same changes. A still larger cell might move a level by up to as much again, either way.", "As the Fermi level rises through the gap, the defect's charge goes from +1 to 0, then −1, then −2. (+1/0) lies 0.97 eV above the valence-band top and 1.95 eV below the conduction-band bottom. (0/−1) lies 1.41 eV above the valence-band top and 1.51 eV below the conduction-band bottom. (−1/−2) lies 1.94 eV above the valence-band top and 0.97 eV below the conduction-band bottom.", "Counting from the valence-band top, the study from r²SCAN's energies, in the same gap, has (+1/0) at 1.34 eV; (0/−1) at 1.81 eV; (−1/−2) at 2.28 eV.", "At a charge of −1, with two unpaired electrons and 86% of the atoms' spin on one Co, it has 4 C at 1.96 to 1.99 Å, where Si had 4 C at 1.89 Å. At a charge of −2, with three unpaired electrons and 93% of the atoms' spin on one Co, it has 4 C at 2.00 to 2.03 Å, where Si had 4 C at 1.89 Å. At a charge of 0, with one unpaired electron and 77% of the atoms' spin on one Co, it has 4 C at 1.93 Å, where Si had 4 C at 1.89 Å. At a charge of +1, it has 4 C at 1.88 Å, where Si had 4 C at 1.89 Å.", "The defect's own relaxation in HSE06 gained 0.00 eV at +1, 0.01 eV at 0, 0.03 eV at −1 and 0.02 eV at −2.", "At a charge of 0 the defect can capture an electron from the conduction-band bottom, which frees 1.51 eV. The atoms then move, by 0.9 amu^½ Å in mass-weighted distance, and give 0.39 eV to phonons, so the emission peaks at 1.12 eV. Of that relaxation, 0.08 eV is the correction for the cell's size, mostly for the ions' polarisation beyond it. The motion and its forces are only those within the cell. By the forces that set off that motion, the phonons' mean energy is 86 meV, and so the Huang–Rhys factor is 4.5. That makes the band 0.43 eV wide at half its height in the cold, and 0.45 eV at 300 K. The two states' parabolas cross 0.81 eV up, which is the classical barrier to capture without light. Any error in HSE06's gap passes into these energies. Stiff modes rule the phonons' mean energy, so the Huang–Rhys factor is a lower bound. This isn't the light of a transition within Co's own d or f shells, which wasn't calculated. In our one test, HSE06 put the emission of C in GaN 0.6 eV too low.", "The levels on the other sites are only for information, and are from r²SCAN's energies in the first supercell, counted from HSE06's valence-band top. On Si1 it costs 0.03 eV more in mid-gap, and has (+1/0) at 1.25 eV; (0/−1) at 1.74 eV; (−1/−2) at 2.48 eV. On Si3 it costs 0.06 eV more in mid-gap, and has (+1/0) at 1.25 eV; (0/−1) at 1.83 eV; (−1/−2) at 2.49 eV.", "HSE06 often makes so wide a gap too narrow, by a few tenths of an eV or, in the widest, by over 2 eV, so levels may lie further from one edge or both than is given, and one just inside the true gap may be missed.", "The remaining notes are on the crystal's structure and ground state.", "One structure of this formula that might lie lower, SiC (a second form in space group R3m, with 98 atoms in its primitive cell), went uncalculated, so the energy above the hull may be too low."]}, "run_times": {"this_property": ["Our DFT code, r²SCAN single point (12 atoms, 128 k-points): 3 s on 4 vCPUs (AMD EPYC).", "Our DFT code, HSE06 single point (12 atoms, 128 k-points): 12 s on 16 vCPUs (AMD EPYC).", "Our DFT code, r²SCAN single point with band energies (12 atoms, 200 k-points, bands at 4 k-points): 6 s on 4 vCPUs (AMD EPYC).", "Our DFT code, r²SCAN DFPT Γ-point phonons, permittivity and Born charges with their ground state (12 atoms, 128 k-points, 128-point k-mesh for the density and further k-points of its own for the field's response): 23 s on 16 vCPUs (AMD EPYC).", "pydefect, finite-size charge corrections, 89 runs: 2 to 5 s each on 4 vCPUs, summing to 4.7 min.", "Its runs, timed or not, include those on the perfect crystal, and the semilocal search for the defect's structures."]}}